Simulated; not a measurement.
{"formula": "Ca10V3O12(PO4)3F2", "space_group": "P-6", "property": "electronic permittivity and Born charges", "method": {"name": "HSE06 perturbation theory, with the ions held, on the structure from r²SCAN", "program": "dft", "known_error": "In our tests of HSE06 on 19 crystals without moments, the electronic permittivity was typically 2% from the measured one, and at worst 35% too low."}, "notes": ["The indices and the reflectance, at normal incidence, hold well below the gap and above the vibrations, and the polarisability is by Clausius and Mossotti's relation. A single permittivity is a mean over directions, and the single index and the reflectance follow from the mean electronic permittivity. The principal indices are listed lowest first, and the birefringence is their spread.", "Tensors have x along a and y in the plane of a and b, and a Born tensor is that of the atom at its site's listed position, with a row for each direction of the field. An element's sites are numbered in the structure's order.", "The structure's stability wasn't tested in HSE06.", "The remaining notes are on the crystal's structure and ground state.", "In our tests on thirteen oxides of pentavalent V, the gap in r²SCAN was from 13% narrower than the measured one to 30% wider, and more often wider."], "structure": {"cell": {"a": 9.568, "c": 6.893}, "sites": [["Ca", "2g", 0, 0, 0.2507], ["Ca", "2h", "1/3", "2/3", 0.255], ["Ca", "3j", 0.4183, 0.0902, 0], ["Ca", "3k", 0.4203, 0.3217, 0.5], ["V", "3j", 0.0618, 0.6993, 0], ["P", "3k", 0.043, 0.3036, 0.5], ["O", "3j", 0.1826, 0.1577, 0], ["O", "3j", 0.1955, 0.4649, 0], ["O", "3k", 0.0731, 0.8657, 0.5], ["O", "3k", 0.1633, 0.4853, 0.5], ["O", "6l", -0.0023, 0.5746, 0.1947], ["O", "6l", 0.3185, 0.0682, 0.3204], ["F", "1e", "2/3", "1/3", 0], ["F", "1f", "2/3", "1/3", 0.5]], "relaxed_in": "r²SCAN", "starting_structure": "a calculated one from the Materials Project"}, "values": {"electronic_permittivity": 2.95, "refractive_index": 1.72, "principal_refractive_indices": [1.711, 1.719, 1.719], "birefringence": 0.008, "reflectance_below_the_gap": 0.07, "electronic_polarisability_Å3_per_formula_unit": 51.3, "electronic_permittivity_tensor": [[2.96, 0, 0], [0, 2.96, 0], [0, 0, 2.93]], "born_charges_e": [{"site": "Ca1", "mean": 2.53, "tensor": [[2.51, -0.2, 0], [0.2, 2.51, 0], [0, 0, 2.57]]}, {"site": "Ca2", "mean": 2.41, "tensor": [[2.33, -0.13, 0], [0.13, 2.33, 0], [0, 0, 2.58]]}, {"site": "Ca3", "mean": 2.47, "tensor": [[2.67, -0.08, 0], [-0.4, 2.56, 0], [0, 0, 2.18]]}, {"site": "Ca4", "mean": 2.57, "tensor": [[2.36, -0.07, 0], [0.01, 2.51, 0], [0, 0, 2.85]]}, {"site": "V", "mean": 3.46, "tensor": [[3.82, -0.31, 0], [-0.42, 3.34, 0], [0, 0, 3.2]]}, {"site": "P", "mean": 3.36, "tensor": [[3.02, 0.11, 0], [0.06, 3.68, 0], [0, 0, 3.36]]}, {"site": "O1", "mean": -1.94, "tensor": [[-1.17, -0.24, 0], [-0.35, -3.48, 0], [0, 0, -1.17]]}, {"site": "O2", "mean": -1.79, "tensor": [[-2.57, 0.83, 0], [0.84, -1.8, 0], [0, 0, -1.0]]}, {"site": "O3", "mean": -1.74, "tensor": [[-2.19, -0.31, 0], [-0.32, -1.61, 0], [0, 0, -1.43]]}, {"site": "O4", "mean": -1.83, "tensor": [[-1.24, -0.28, 0], [-0.28, -2.68, 0], [0, 0, -1.57]]}, {"site": "O5", "mean": -1.73, "tensor": [[-1.06, 0.08, 0.18], [0.1, -1.69, 0.75], [0.19, 0.86, -2.45]]}, {"site": "O6", "mean": -1.76, "tensor": [[-1.35, 0.08, 0.11], [0.14, -1.69, 0.4], [0.14, 0.44, -2.23]]}, {"site": "F1", "mean": -1.29, "tensor": [[-1.59, 0.06, 0], [-0.06, -1.59, 0], [0, 0, -0.67]]}, {"site": "F2", "mean": -1.33, "tensor": [[-1.57, 0.07, 0], [-0.07, -1.57, 0], [0, 0, -0.86]]}]}, "ground_state": {"method": "r²SCAN", "program": "dft", "energy_above_hull_meV_per_atom": 4, "magnetic_order": "none"}, "run_times": {"this_property": ["HSE06 single point (42 atoms, 12 k-points): 41 s on 16 vCPUs (Intel Xeon).", "HSE06 DFPT permittivity and Born charges with their ground state (42 atoms, 12 k-points, further k-points of its own for the field's response): 2.8 min on 32 vCPUs (Intel Xeon).", "Together these used 1.7 vCPU-hours."]}}